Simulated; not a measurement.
{"material": "I4/mmm In(110) on I4₁/amd LuVO₄(110)", "family": "metals on semiconductors and insulators", "design": {"substrate": "LuVO4", "film": "In", "fit": 1}, "method": "One abrupt interface between two stoichiometric slabs in vacuum, at 0 K, with the film strained to the substrate. Indices are on the axes of each space group's standard setting. Each crystal was relaxed beforehand in r²SCAN+rVV10 in VASP. The learned potential PET-MAD ranked its faces and endings, and with D3 chose the arrangement, and but for magnetic metals and some other magnets set the film's thinning and inner displacements and each slab's far face, which DFT holds as they are. r²SCAN+rVV10 in our DFT code (PAW, 480 eV, dipole correction) relaxed up to 6 Å on each side of the interface, and the same atoms of each slab alone, for up to three pairs of endings. The values are those of the pair with the highest work of separation less the cost of its two cuts, which is the potential's less what the bare slabs gain in DFT. Band edges are those of the unstrained bulk crystals in HSE06, plus any spin–orbit shift from r²SCAN in VASP, lined up by the atoms' potentials in each slab's middle, and followed to the interface along any field there.", "check_against_measurements": {"summary": "The barriers were compared with published measurements on 249 pairs, whatever face was measured and with a pair's two barriers related by its measured gap, and were 0.45 eV off for electrons and 0.53 for holes (root mean square), with the largest misses on wide gaps. Their differences between two substrates under one metal beat predicting none, though for electrons only narrowly without the gaps of over 5 eV, but those between two metals on one substrate didn't: they were 0.44 eV off against 0.38, though 70% of those measured at 0.2 eV or more had the right sign. The works were compared with those of 62 pairs, mostly from liquid drops on ceramics or glass and then raised by 28% (the median by which the solid metals' calculated surface energies exceed their liquids' measured surface tensions), and were 0.76 J/m² too high on average, most of all on nitrides, SiC and diamond, and their differences were worse than predicting none (1.04 against 0.54 J/m²). The dipole is unchecked. Where two metals' barriers were calculated to differ by 0.65 eV or more, the measured difference was typically a third of that, so a ranking of metals is the calculation's, and may not hold in real contacts. The 25 electron barriers that were calculated at 0.6 eV or less, with 1.5 eV or more for holes, were 0.5 eV too low on average. About a fifth of the library was added after this comparison: most of its magnets, ordered alloys and semimetals, every crystal of over 24 atoms, and those with Pr, Nd or a noble gas. Eleven electron barriers with those metals, seven of them Cr's, were then 0.77 eV off, or 0.43 without Cr on BN, which was 2.2 eV too low. Three more were stopped unfinished.", "properties": {"electron barrier": {"bar": "missed, with an error in a change of substrate of 0.63 eV, against a bar of 0.40 and 1.31 for predicting no change", "least_change_taken_as_resolved": "0.65 eV"}, "hole barrier": {"bar": "missed, with an error in a change of substrate of 0.80 eV, against a bar of 0.40 and 1.71 for predicting no change", "least_change_taken_as_resolved": "0.8 eV"}}, "failed": {"a barrier's change between two metals on one substrate": "an error of 0.44 eV, against a bar of 0.40 and 0.38 for predicting no change", "work of separation": "an error in a change of 1.04 J/m², against a bar of 0.45 and 0.54 for predicting no change"}}, "warnings": ["The 4f electrons of Lu are held in the core, as for a trivalent atom, by pslibrary's PAW files with an added f projector that was set by agreement with VASP.", "Nothing tests how far the two crystals would react in time, or whether this interface could be grown. Other faces, endings or oxygen contents can give very different values."], "caution": "Some of these results are doubtful; see the notes after them.", "substrate": {"formula": "LuVO4", "space_group": "I4_1/amd", "face": "(110)", "cells_in_the_ending": 1, "outer_planes_before_relaxing": "O₂, LuV at 0.9 Å, O₂ at 1.9 Å, O₂ at 2.5 Å", "on_the_relaxed_bare_face": "each element's outermost atom lies at a depth of 0.0 Å for O, 0.9 Å for V and 1.1 Å for Lu", "hse06_gap_eV": 4.42, "r2scan_rvv10_gap_without_spin_orbit_coupling_eV": 3.26, "spin_orbit_coupling_included": true, "bare_ionisation_energy_eV": 8.89, "bare_electron_affinity_eV": 4.47}, "film": {"formula": "In", "space_group": "I4/mmm", "face": "(110)", "cells_in_the_ending": 1, "outer_planes_before_relaxing": "In, In at 2.3 Å", "note": "The lattice lengths are the unstrained crystal's, and the bare levels the strained film's.", "bare_work_function_eV": 4.18}, "fit": "8 cells of In(110) on 3 of LuVO₄(110), with [001] along [1-10], in 91.3 Å² and 184 atoms; the film is strained by +4.0% and −0.7% in the plane and −2.9% along its normal", "values": {"electron_barrier_eV": 0.44, "hole_barrier_eV": 3.98, "work_of_separation_J_per_m2": 0.43, "shortest_distance_across_A": 2.38, "interface_dipole_eV": -0.74}, "standard_errors": {"electron_barrier_eV": 0.2, "hole_barrier_eV": 0.2, "interface_dipole_eV": 0.2}, "definitions": {"electron_barrier_eV": "The substrate's conduction edge less the Fermi level.", "hole_barrier_eV": "The Fermi level less the substrate's valence edge.", "work_of_separation_J_per_m2": "The energy to part the interface into two relaxed slabs, with the film still strained.", "shortest_distance_across_A": "The shortest distance between an atom of the substrate and one of the film.", "interface_dipole_eV": "How far joining raises the film's levels against the substrate's, from where a common vacuum level puts them.", "standard_errors": "Rough allowances for tied endings, a field in a slab, charge in r²SCAN's bands or a semimetal's gap on the k-mesh. They aren't statistical, and leave out the method's own error."}, "search": ["the learned potential PET-MAD, with D3's dispersion, relaxed 32 placings, and has a work of separation of 0.47 J/m² for this one", "LuVO₄ ends, before relaxing and in one cell of its face, in O₂, LuV at 0.9 Å, O₂ at 1.9 Å, O₂ at 2.5 Å"], "other_endings": [], "bonding": "shortest distance across 2.38 Å (In–O, the film's atom first); contacts within 1.17 times their covalent radii and 0.7 Å of both atoms' shortest: In–O 1.1 per nm² at 2.38 Å, In–Lu 2.2 per nm² at 3.40–3.78 Å", "structure": {"cell_A": [[-8.308, 5.24, 0.0], [-0.803, -10.479, 0.0], [0.0, 0.0, 44.8]], "symbols": "O O Lu V O O O O Lu V O O O O Lu V O O O O Lu V O O O O Lu V O O O O Lu V O O O O Lu V O O O O Lu V O O O O Lu V O O O O Lu V O O O O Lu V O O O O Lu V O O O O Lu V O O O O Lu V O O O O Lu V O O O O Lu V O O O O Lu V O O O O Lu V O O O O Lu V O O O O Lu V O O O O Lu V O O O O Lu V O O O O Lu V O O O O Lu V O O In In In In In In In In In In In In In In In In In In In In In In In In In In In In In In In In In In In In In In In In", "substrate_atoms": 144, "positions_from_the_learned_potential_A": [[-7.12, 1.16, 7.13], [-4.49, -1.16, 7.12], [-0.4, -5.24, 8.24], [-4.55, -2.62, 7.98], [-8.48, 2.28, 8.95], [-3.14, -2.27, 8.95], [-1.92, -4.82, 9.7], [-1.38, -0.41, 9.7], [-1.65, -2.62, 10.55], [-3.3, -5.24, 10.61], [-3.5, -3.84, 11.53], [-8.1, 3.83, 11.52], [-2.7, -1.41, 12.15], [-0.6, -3.83, 12.15], [-4.56, -2.62, 13.08], [-0.4, -5.24, 13.08], [-4.27, -0.43, 14.01], [-7.34, 0.43, 14.01], [-0.28, -2.19, 14.61], [-3.02, -3.05, 14.61], [-3.3, -5.24, 15.54], [-1.65, -2.62, 15.54], [-1.85, -1.2, 16.46], [-1.45, -4.04, 16.46], [-6.86, 1.2, 17.06], [-4.75, -1.2, 17.06], [-8.71, 0.0, 17.99], [-4.56, -2.62, 17.99], [-8.42, 2.19, 18.92], [-3.19, -2.19, 18.92], [-1.94, -4.81, 19.52], [-1.37, -0.43, 19.52], [-1.65, -2.62, 20.45], [-3.3, -5.24, 20.45], [-3.51, -3.84, 21.41], [-8.1, 3.83, 21.4], [-2.71, -1.42, 22.05], [-0.59, -3.82, 22.05], [-4.58, -2.61, 22.93], [-8.7, 0.01, 22.97], [-4.32, -0.41, 23.85], [-7.33, 0.43, 23.91], [-0.26, -2.22, 24.57], [-3.06, -3.0, 24.56], [-3.32, -5.23, 25.31], [-1.68, -2.6, 25.49], [-1.73, -1.13, 26.39], [-1.63, -4.04, 26.43], [-2.12, -9.32, 7.13], [-6.99, 4.08, 7.12], [-2.9, 0.0, 8.24], [-7.06, 2.62, 7.98], [-3.48, -8.2, 8.95], [-5.64, 2.97, 8.95], [-4.43, 0.42, 9.7], [-4.69, -5.65, 9.7], [-4.96, -7.86, 10.55], [-5.8, -0.0, 10.61], [-6.0, 1.4, 11.53], [-3.1, -6.65, 11.52], [-6.0, -6.65, 12.15], [-3.1, 1.41, 12.15], [-7.06, 2.62, 13.08], [-2.9, 0.0, 13.08], [-7.58, -5.67, 14.01], [-1.54, 0.43, 14.01], [-3.59, -7.43, 14.61], [-5.52, 2.19, 14.61], [-5.81, 0.0, 15.54], [-4.96, -7.86, 15.54], [-5.16, -6.44, 16.46], [-3.95, 1.2, 16.46], [-1.85, -9.28, 17.06], [-7.26, 4.04, 17.06], [-2.9, 0.0, 17.99], [-7.06, 2.62, 17.99], [-3.42, -8.29, 18.92], [-5.69, 3.05, 18.92], [-4.44, 0.43, 19.52], [-4.67, -5.67, 19.52], [-4.15, 2.62, 20.45], [-5.81, 0.0, 20.45], [-6.0, 1.4, 21.41], [-3.1, -6.65, 21.39], [-5.98, -6.66, 22.07], [-3.1, 1.4, 22.0], [-7.04, 2.61, 22.94], [-2.93, 0.0, 22.94], [-7.59, -5.69, 23.86], [-1.56, 0.45, 23.88], [-3.59, -7.41, 24.45], [-5.57, 2.24, 24.67], [-5.81, -0.0, 25.36], [-4.89, -7.89, 25.48], [-4.8, -6.52, 26.52], [-3.86, 1.09, 26.26], [-4.62, -4.08, 7.13], [-1.98, -6.4, 7.12], [-6.21, -5.24, 8.24], [-2.05, -7.86, 7.98], [-5.98, -2.96, 8.95], [-0.64, -7.51, 8.95], [-7.73, -4.82, 9.7], [-7.19, -0.41, 9.7], [-7.46, -2.62, 10.55], [-9.11, -5.24, 10.61], [-1.0, -9.08, 11.53], [-5.6, -1.41, 11.52], [-8.51, -1.41, 12.15], [-6.41, -3.83, 12.15], [-2.05, -7.86, 13.08], [-6.21, -5.24, 13.08], [-1.77, -5.67, 14.01], [-4.84, -4.81, 14.01], [-6.09, -2.19, 14.61], [-8.83, -3.05, 14.61], [-9.11, -5.24, 15.54], [-7.46, -2.62, 15.54], [-7.66, -1.2, 16.46], [-7.26, -4.04, 16.46], [-4.36, -4.04, 17.06], [-2.25, -6.44, 17.06], [-6.21, -5.24, 17.99], [-2.05, -7.86, 17.99], [-5.92, -3.05, 18.92], [-0.69, -7.43, 18.92], [-7.74, -4.81, 19.52], [-7.17, -0.43, 19.52], [-7.46, -2.62, 20.45], [-9.11, -5.24, 20.45], [-0.99, -9.07, 21.39], [-5.61, -1.41, 21.39], [-8.5, -1.4, 22.05], [-6.41, -3.83, 22.05], [-2.04, -7.86, 22.9], [-6.21, -5.24, 22.96], [-1.76, -5.65, 23.9], [-4.87, -4.79, 23.92], [-6.05, -2.21, 24.64], [-8.85, -3.03, 24.55], [-0.02, -0.0, 25.27], [-7.47, -2.65, 25.51], [-7.62, -1.21, 26.44], [-7.45, -4.11, 26.41], [-1.49, -3.25, 37.68], [-2.73, -5.22, 35.38], [-1.49, -3.24, 33.12], [-2.93, -5.12, 31.02], [-1.35, -3.61, 28.82], [-4.81, -3.9, 37.68], [-6.05, -5.87, 35.38], [-4.81, -3.9, 33.12], [-6.21, -5.93, 30.2], [-4.61, -3.75, 28.37], [-5.65, -0.63, 37.68], [-6.89, -2.6, 35.38], [-5.65, -0.62, 33.12], [-6.69, -2.78, 30.75], [-5.36, -0.74, 28.67], [-0.66, -6.52, 37.68], [-1.9, -8.49, 35.38], [-0.66, -6.52, 33.12], [-1.91, -8.51, 31.06], [-0.54, -6.58, 28.53], [-3.97, -7.17, 37.68], [-4.41, 1.33, 35.38], [-3.97, -7.17, 33.12], [-4.45, 1.53, 30.76], [-3.65, -7.01, 28.66], [-8.13, -4.56, 37.68], [-0.25, -1.29, 35.38], [-8.13, -4.55, 33.12], [-0.12, -1.41, 30.78], [-8.54, -4.41, 28.65], [-2.33, 0.03, 37.68], [-3.57, -1.94, 35.38], [-2.33, 0.03, 33.12], [-3.3, -1.77, 30.75], [-2.47, 0.3, 28.09], [-6.49, 2.65, 37.68], [-7.72, 0.68, 35.38], [-6.49, 2.65, 33.12], [-7.54, 0.41, 30.89], [-6.63, 2.18, 28.29]], "relaxed_positions_A": [[-7.12, 1.16, 7.13], [-4.49, -1.16, 7.12], [-0.4, -5.24, 8.24], [-4.55, -2.62, 7.98], [-8.48, 2.28, 8.95], [-3.14, -2.27, 8.95], [-1.92, -4.82, 9.7], [-1.38, -0.41, 9.7], [-1.65, -2.62, 10.55], [-3.3, -5.24, 10.61], [-3.5, -3.84, 11.53], [-8.1, 3.83, 11.52], [-2.7, -1.41, 12.15], [-0.6, -3.83, 12.15], [-4.56, -2.62, 13.08], [-0.4, -5.24, 13.08], [-4.27, -0.43, 14.01], [-7.34, 0.43, 14.01], [-0.28, -2.19, 14.61], [-3.02, -3.05, 14.61], [-3.3, -5.24, 15.54], [-1.65, -2.62, 15.54], [-1.85, -1.2, 16.46], [-1.45, -4.04, 16.46], [-6.86, 1.2, 17.06], [-4.75, -1.2, 17.06], [-8.71, 0.0, 17.99], [-4.56, -2.62, 17.99], [-8.42, 2.19, 18.92], [-3.19, -2.19, 18.92], [-1.94, -4.81, 19.52], [-1.37, -0.43, 19.52], [-1.65, -2.62, 20.45], [-3.3, -5.24, 20.45], [-3.5, -3.83, 21.39], [-8.11, 3.82, 21.38], [-2.71, -1.42, 21.98], [-0.59, -3.82, 22.0], [-4.57, -2.61, 22.9], [-8.7, 0.0, 22.91], [-4.3, -0.43, 23.8], [-7.32, 0.44, 23.84], [-0.25, -2.22, 24.51], [-3.05, -3.02, 24.46], [-3.31, -5.24, 25.24], [-1.68, -2.6, 25.41], [-1.72, -1.12, 26.29], [-1.68, -4.03, 26.37], [-2.12, -9.32, 7.13], [-6.99, 4.08, 7.12], [-2.9, 0.0, 8.24], [-7.06, 2.62, 7.98], [-3.48, -8.2, 8.95], [-5.64, 2.97, 8.95], [-4.43, 0.42, 9.7], [-4.69, -5.65, 9.7], [-4.96, -7.86, 10.55], [-5.8, -0.0, 10.61], [-6.0, 1.4, 11.53], [-3.1, -6.65, 11.52], [-6.0, -6.65, 12.15], [-3.1, 1.41, 12.15], [-7.06, 2.62, 13.08], [-2.9, 0.0, 13.08], [-7.58, -5.67, 14.01], [-1.54, 0.43, 14.01], [-3.59, -7.43, 14.61], [-5.52, 2.19, 14.61], [-5.81, 0.0, 15.54], [-4.96, -7.86, 15.54], [-5.16, -6.44, 16.46], [-3.95, 1.2, 16.46], [-1.85, -9.28, 17.06], [-7.26, 4.04, 17.06], [-2.9, 0.0, 17.99], [-7.06, 2.62, 17.99], [-3.42, -8.29, 18.92], [-5.69, 3.05, 18.92], [-4.44, 0.43, 19.52], [-4.67, -5.67, 19.52], [-4.15, 2.62, 20.45], [-5.81, 0.0, 20.45], [-5.99, 1.42, 21.38], [-3.11, -6.66, 21.37], [-5.99, -6.67, 22.0], [-3.09, 1.41, 21.96], [-7.05, 2.61, 22.93], [-2.92, 0.0, 22.88], [-7.59, -5.7, 23.81], [-1.54, 0.44, 23.81], [-3.58, -7.42, 24.4], [-5.58, 2.21, 24.57], [-5.8, -0.01, 25.27], [-4.91, -7.88, 25.4], [-4.82, -6.49, 26.4], [-3.94, 1.11, 26.22], [-4.62, -4.08, 7.13], [-1.98, -6.4, 7.12], [-6.21, -5.24, 8.24], [-2.05, -7.86, 7.98], [-5.98, -2.96, 8.95], [-0.64, -7.51, 8.95], [-7.73, -4.82, 9.7], [-7.19, -0.41, 9.7], [-7.46, -2.62, 10.55], [-9.11, -5.24, 10.61], [-1.0, -9.08, 11.53], [-5.6, -1.41, 11.52], [-8.51, -1.41, 12.15], [-6.41, -3.83, 12.15], [-2.05, -7.86, 13.08], [-6.21, -5.24, 13.08], [-1.77, -5.67, 14.01], [-4.84, -4.81, 14.01], [-6.09, -2.19, 14.61], [-8.83, -3.05, 14.61], [-9.11, -5.24, 15.54], [-7.46, -2.62, 15.54], [-7.66, -1.2, 16.46], [-7.26, -4.04, 16.46], [-4.36, -4.04, 17.06], [-2.25, -6.44, 17.06], [-6.21, -5.24, 17.99], [-2.05, -7.86, 17.99], [-5.92, -3.05, 18.92], [-0.69, -7.43, 18.92], [-7.74, -4.81, 19.52], [-7.17, -0.43, 19.52], [-7.46, -2.62, 20.45], [-9.11, -5.24, 20.45], [-0.99, -9.06, 21.37], [-5.62, -1.42, 21.37], [-8.51, -1.41, 21.99], [-6.4, -3.83, 21.99], [-2.05, -7.86, 22.88], [-6.2, -5.25, 22.9], [-1.76, -5.68, 23.85], [-4.85, -4.79, 23.85], [-6.03, -2.2, 24.52], [-8.86, -3.06, 24.46], [-0.0, -0.0, 25.21], [-7.46, -2.65, 25.4], [-7.6, -1.21, 26.32], [-7.45, -4.1, 26.31], [-1.47, -3.25, 37.62], [-2.71, -5.22, 35.33], [-1.47, -3.25, 33.06], [-2.87, -5.15, 31.01], [-1.4, -3.61, 28.75], [-4.79, -3.91, 37.62], [-6.03, -5.88, 35.33], [-4.79, -3.91, 33.06], [-6.22, -5.85, 30.34], [-4.63, -3.74, 28.45], [-5.63, -0.63, 37.62], [-6.86, -2.6, 35.33], [-5.63, -0.63, 33.06], [-6.72, -2.72, 30.72], [-5.47, -0.69, 28.58], [-0.63, -6.53, 37.62], [-1.87, -8.5, 35.33], [-0.63, -6.52, 33.06], [-1.9, -8.49, 31.0], [-0.52, -6.56, 28.43], [-3.95, -7.18, 37.62], [-4.39, 1.33, 35.33], [-3.95, -7.18, 33.06], [-4.44, 1.53, 30.69], [-3.64, -6.99, 28.61], [-8.1, -4.56, 37.62], [-0.23, -1.29, 35.33], [-8.1, -4.56, 33.06], [-0.17, -1.36, 30.78], [-8.58, -4.42, 28.62], [-2.31, 0.02, 37.62], [-3.55, -1.95, 35.33], [-2.31, 0.02, 33.06], [-3.34, -1.76, 30.69], [-2.51, 0.25, 28.06], [-6.46, 2.64, 37.62], [-7.7, 0.67, 35.33], [-6.46, 2.64, 33.06], [-7.55, 0.48, 30.88], [-6.67, 2.33, 28.37]], "largest_force_eV_per_A": 0.039}, "notes_on_the_results": {"known_limit": "Against measurements of liquid metals on crystals with a gap, this method's works of separation did worse than predicting no change. They are those of ideal, clean faces, and can be many times the measured ones, above all on diamond, SiC and nitrides. Where our DFT code holds a lanthanide's 4f shell in the core, it uses pslibrary's PAW files with an added f projector. That projector was set by agreement with VASP, so a repeat in VASP isn't wholly independent. ", "warnings": ["The Fermi level has reached r²SCAN's own conduction band, whose carriers hold it back, so the barriers are less sure. The edges are read just behind the relaxed atoms.", "The calculated cell of In differs in shape from its measured one by over 5%, so the fit and the strains may not be the real crystal's."]}, "run_times": ["structure search with the learned potential PET-MAD and D3 (184 atoms): 261 s on 16 vCPUs (Intel Xeon).", "r²SCAN+rVV10 potentials and edges of a bulk crystal in our DFT code (12 atoms): 6 s on 16 vCPUs (AMD EPYC).", "HSE06 band edges of a bulk crystal in our DFT code (12 atoms): 53 s on 16 vCPUs (AMD EPYC).", "r²SCAN+rVV10 relaxation of a slab in our DFT code, 2 runs (144 to 184 atoms): 534 to 1,790 s each on 16 vCPUs (AMD EPYC).", "r²SCAN+rVV10 single point of a slab in our DFT code (184 atoms): 1,100 s on 60 vCPUs (Intel Xeon).", "r²SCAN+rVV10 single point of a slab in our DFT code (144 atoms): 1,052 s on 16 vCPUs (Intel Xeon).", "r²SCAN+rVV10 relaxation of a slab in our DFT code (40 atoms): 14 s on 16 vCPUs (AMD EPYC).", "r²SCAN+rVV10 single point of a slab in our DFT code (40 atoms): 15 s on 16 vCPUs (AMD EPYC)."]}